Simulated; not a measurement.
{"formula": "BaAg7F12", "space_group": "Im-3", "property": "magnetic ordering temperature, exchange couplings and magnons", "method": {"name": "r²SCAN linear response, with a classical Monte Carlo", "program": "The DFT code and UppASD 6.0.2"}, "notes": ["These values belong to the calculated collinear order, which may well not be the real one, and another order would have others.", "The spins are turned slightly, with all the electrons free to relax, and the energy is mapped on E = −Σ J e·e over pairs of unit vectors, so a positive J favours parallel spins.", "The Curie–Weiss temperature is much rougher than an ordering temperature, and can have the wrong sign where couplings compete.", "A coupling's neighbours are the number of such pairs that an atom of its first site has, on average.", "An element's sites are numbered as they come in the structure.", "The remaining notes are on the crystal's structure and ground state.", "Without a U, r²SCAN can turn an insulating oxide or halide with moments into a metal.", "r²SCAN can give a metal moments that are too large, or that the real one lacks, and can choose the wrong order."], "caution": "Some of these results are doubtful; see the notes after them.", "values": {"curie_temperature_K": 183, "mean_field_temperature_K": 331, "curie_weiss_temperature_K": 331, "model_keeps_the_order": true, "magnon_bandwidth_meV": 632, "mean_spins_with_what_they_induce_μB": {"Ag2": 0.75}, "chief_couplings": [{"pair": "Ag2–Ag2", "distance_Å": 4.25, "neighbours": 6, "J_meV": 20.1}, {"pair": "Ag2–Ag2", "distance_Å": 6.02, "neighbours": 12, "J_meV": -2.7}, {"pair": "Ag2–Ag2", "distance_Å": 7.37, "neighbours": 8, "J_meV": 1.0}, {"pair": "Ag2–Ag2", "distance_Å": 9.51, "neighbours": 24, "J_meV": -0.29}]}, "structure": {"cell": {"a": 8.509}, "sites": [["Ag", "6b", 0, 0.5, 0.5], ["Ag", "8c", 0.25, 0.25, 0.25], ["Ba", "2a", 0, 0, 0], ["F", "24g", 0, 0.1708, 0.2899]], "relaxed_in": "r²SCAN", "starting_structure": "a calculated one from the Open Quantum Materials Database"}, "ground_state": {"method": "r²SCAN", "program": "dft", "energy_above_hull_meV_per_atom": 22, "magnetic_order": "ferromagnetic"}, "notes_on_the_results": {"notes": ["An oxide or a halide without a gap is often a false metal, whose couplings can be far from the real crystal's.", "In this calculation it is a metal. The moment on Ag1 (0.11 μB) counts as induced, and not as a spin. Induced moments are by Hirshfeld's partitioning. Divalent silver is like divalent copper, for which KCuF₃ came out over four times too warm, and it has hardly been tested here.", "All of one atom's couplings add up to: Ag2 +85.6 meV. The model fades them out between 12 and 24 Å, and each sum is of the faded ones, though the chief couplings are given whole.", "In the model this order is stable against every small turn, so no spiral, canting or other order lies lower.", "Moments this small change their size as they turn, which the model leaves out, so the temperatures may be wrong by a factor of two or more. Couplings that oppose this order cancel 35% of those that favour it. The Monte Carlo's figure is sensitive to errors in that share.", "The magnons are from linear spin-wave theory without anisotropy, and the stiffness D of ħω = Dq² is 268 meV Å². That is an exchange stiffness A of 1.0 pJ/m. But the long waves depend too much on distant couplings for that to be given as a value. The higher magnons would be broadened by the electrons' spin flips. The model holds these small moments at a fixed size, so its magnons may be far off.", "The response is on a k-mesh of 256 points, with a smearing of 0.1 eV.", "A metal's distant couplings converge slowly. In our test on 142 metals of up to 16 atoms, by the force theorem, a k-mesh 1.5 times as fine, with the couplings faded out by 36 Å, changed the mean-field temperature by a median 1%. It changed those stiffnesses and magnon speeds that we would give as values by a median 3%, and one in ten by over 14%, and it reversed the order's stability against small turns in 9 of the metals.", "The remaining notes are on the crystal's structure and ground state.", "The Ag ions lie on a symmetry axis and, by a rough count from the net moment, may have their d level partly filled. Uniform strains that split it led to no clearly lower state, but no run started from a Jahn–Teller distortion that alternates from ion to ion. So r²SCAN could have missed a gap that needs such a distortion, or an order of the orbitals or charges.", "The ground state's Fermi level lies about 0.6 eV below a gap of about 1.2 eV, with 3 holes between them for every 20 atoms."]}, "run_times": {"this_property": ["r²SCAN single point (20 atoms, 4×4×4 k-mesh, spin-polarised, light settings): 11 s on 4 vCPUs (AMD EPYC).", "r²SCAN single point with exchange couplings (20 atoms, 256 k-points, spin-polarised): 10 min on 8 vCPUs (Intel Xeon).", "UppASD, classical Heisenberg Monte Carlo temperature scan with the model's ground state and spin waves (4 spins and 1,476 couplings per cell, supercells of some thousands of spins): 4.0 min on 2 vCPUs (AMD EPYC).", "Together these used 89 vCPU-minutes."]}}